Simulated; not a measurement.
{"material": "Mo₀.₂₅W₀.₇₅Te₂ on PtSTe", "family": "stacked monolayers of transition-metal dichalcogenides", "design": {"first": "PtSTe", "second": "Mo0.25W0.75Te2"}, "what": "The band offsets of one monolayer on another. The barrier for an electron is the second sheet's conduction edge less the first's, and for a hole the first's valence edge less the second's. Where a sheet's two faces are of different elements, the one named last faces the other sheet. A polar sheet's free structure may be given either way up. No sheet's stability was tested. Structures are Cartesian, in Å.", "method": "Each free sheet is relaxed in r²SCAN+rVV10 within its structure type, after a rough relaxation in PBEsol. Its band edges against the vacuum are HSE06's, with r²SCAN's shift by spin–orbit coupling. A slightly strained common cell, relaxed in r²SCAN+rVV10, adds the dipole that joining makes. It stands for a twisted or incommensurate stack, on which the spacing and binding depend. The sheets' mixing of states and screening of each other are left out, as are excitons, and an alloy is one ordered cell. All is in VASP, without spin polarisation.", "check_against_measurements": {"summary": "Five measured barriers for electrons, all between dichalcogenides of Mo, W or Pt, were missed by 0.07 eV on average, and the difference between two that share a sheet by 0.13 eV, against 0.29 for predicting no change. Three are differences of excitons' energies that neglect their binding, so are probably too small (Baranowski 2017, Catanzaro 2023, Zhao 2024), one is converted from a valence offset (Li 2021, with Goryca 2019's gaps), and the only one from tunnelling spectra was missed by 0.26 eV (Zhang 2025). No polar sheet, no sheet of Zr, Hf or Pd, and no gap or binding energy was checked.", "properties": {"barrier for electrons": {"bar": "missed, with only five measured junctions and four independent changes, where it asks for six of each (their error in a change was 0.13 eV, against 0.29 for predicting none)", "least_change_taken_as_resolved": "0.3 eV"}}, "failed": {"barrier for holes": "an error in a change of 1.12 eV, against a bar of 0.35 and 1.07 for predicting no change, mostly through three doubtful measurements among nine"}}, "warnings": ["The telluride alloy is in its prismatic form. Grown crystals with over about 8% of W are distorted semimetals instead (Rhodes et al., arXiv:1610.02480)."], "caution": "Some of these results are doubtful; see the notes after them.", "first": {"name": "PtSTe", "formula": "PtTeS", "structure_type": "octahedra, like CdI₂", "edges_against_the_facing_vacuum_eV": {"r2SCAN": {"valence": -4.989, "conduction": -3.911}, "HSE06": {"valence": -5.158, "conduction": -3.717}, "HSE06_with_spin_orbit_shift": {"valence": -4.976, "conduction": -3.746}}, "edges_in_this_cell's_zone": ["Γ", "K"], "gap_eV": 1.23, "least_direct_gap_eV": 1.786, "vacuum_rise_from_far_to_facing_side_eV": -1.621, "before_relaxing": {"symbols": ["S", "Pt", "Te"], "cell": [[3.4463, 0.0, 0.0], [-1.72315, 2.984583, 0.0], [0.0, 0.0, 17.243592]], "positions": [[-0.0, 1.989722, 7.0], [0.0, 0.0, 8.359818], [1.72315, 0.994861, 10.243592]]}, "relaxed": {"symbols": ["S", "Pt", "Te"], "cell": [[3.755893, 0.0, 0.0], [-1.877947, 3.252699, 0.0], [0.0, 0.0, 16.6527]], "positions": [[-0.0, 2.168466, 7.0], [-0.0, 0.0, 8.208981], [1.877947, 1.084233, 9.6527]]}}, "second": {"name": "Mo0.25W0.75Te2", "formula": "MoW3Te8", "structure_type": "trigonal prisms, with the metals ordered in a 2×2 cell", "edges_against_the_facing_vacuum_eV": {"r2SCAN": {"valence": -4.885, "conduction": -3.723}, "HSE06": {"valence": -5.062, "conduction": -3.582}, "HSE06_with_spin_orbit_shift": {"valence": -4.825, "conduction": -3.601}}, "edges_in_this_cell's_zone": ["K", "K"], "gap_eV": 1.223, "least_direct_gap_eV": 1.223, "vacuum_rise_from_far_to_facing_side_eV": -0.0, "before_relaxing": {"symbols": ["Te", "Mo", "Te", "Te", "W", "Te", "Te", "W", "Te", "Te", "W", "Te"], "cell": [[7.1788, 0.0, 0.0], [-3.5894, 6.217023, 0.0], [0.0, 0.0, 17.58497]], "positions": [[0.0, 2.072341, 7.0], [0.0, 0.0, 8.792485], [0.0, 2.072341, 10.58497], [-1.7947, 5.180853, 7.0], [-1.7947, 3.108512, 8.792485], [-1.7947, 5.180853, 10.58497], [3.5894, 2.072341, 7.0], [3.5894, 0.0, 8.792485], [3.5894, 2.072341, 10.58497], [1.7947, 5.180853, 7.0], [1.7947, 3.108512, 8.792485], [1.7947, 5.180853, 10.58497]]}, "relaxed": {"symbols": ["Te", "Mo", "Te", "Te", "W", "Te", "Te", "W", "Te", "Te", "W", "Te"], "cell": [[7.085691, 0.0, 0.0], [-3.542846, 6.136389, 0.0], [0.0, 0.0, 17.596653]], "positions": [[-0.0, 2.044153, 7.0], [-0.0, 0.0, 8.798326], [-0.0, 2.044153, 10.596653], [-1.772557, 5.114312, 7.0], [-1.767593, 3.070406, 8.798326], [-1.772557, 5.114312, 10.596653], [3.542846, 2.045463, 7.002985], [-0.0, 6.131966, 8.798326], [3.542846, 2.045463, 10.593668], [1.772557, 5.114312, 7.0], [1.767593, 3.070406, 8.798326], [1.772557, 5.114312, 10.596653]]}}, "alignment": "type II, with electrons in PtSTe and holes in Mo₀.₂₅W₀.₇₅Te₂, 1.14 eV apart", "barriers_from_first_into_second_eV": {"electron": 0.078, "hole": -0.085}, "stack": {"principal_strains": [[0.0235, 0.0235], [-0.022, -0.022]], "spacing_A": 3.902, "rigid_binding_meV_per_A2": 15.86, "rise_of_second_sheet_by_the_dipole_eV": -0.066, "before_relaxing": {"symbols": ["S", "Pt", "Te", "S", "Pt", "Te", "S", "Pt", "Te", "S", "Pt", "Te", "S", "Pt", "Te", "S", "Pt", "Te", "S", "Pt", "Te", "S", "Pt", "Te", "S", "Pt", "Te", "S", "Pt", "Te", "S", "Pt", "Te", "S", "Pt", "Te", "S", "Pt", "Te", "Te", "Mo", "Te", "Te", "W", "Te", "Te", "W", "Te", "Te", "W", "Te", "Te", "Mo", "Te", "Te", "W", "Te", "Te", "W", "Te", "Te", "W", "Te", "Te", "Mo", "Te", "Te", "W", "Te", "Te", "W", "Te", "Te", "W", "Te", "Te", "Mo", "Te", "Te", "W", "Te", "Te", "W", "Te", "Te", "W", "Te"], "cell": [[13.860297, 0.0, 0.0], [-6.930149, 12.003368, 0.0], [0.0, 0.0, 23.831353]], "positions": [[-1.599266, 9.541138, 7.0], [-3.198531, 11.080032, 8.208981], [-3.731619, 8.925581, 9.6527], [2.132353, 8.617802, 7.0], [0.533088, 10.156696, 8.208981], [-1e-06, 8.002245, 9.6527], [5.863971, 7.694466, 7.0], [4.264706, 9.23336, 8.208981], [3.731618, 7.078909, 9.6527], [9.59559, 6.77113, 7.0], [7.996325, 8.310024, 8.208981], [7.463236, 6.155573, 9.6527], [-0.533089, 5.847794, 7.0], [-2.132354, 7.386688, 8.208981], [-2.665443, 5.232237, 9.6527], [3.19853, 4.924458, 7.0], [1.599265, 6.463352, 8.208981], [1.066176, 4.308901, 9.6527], [6.930148, 4.001122, 7.0], [5.330883, 5.540016, 8.208981], [4.797794, 3.385565, 9.6527], [10.661767, 3.077786, 7.0], [9.062502, 4.61668, 8.208981], [8.529413, 2.462229, 9.6527], [0.533088, 2.15445, 7.0], [-1.066177, 3.693344, 8.208981], [12.261032, 1.538893, 9.6527], [4.264707, 1.231114, 7.0], [2.665442, 2.770008, 8.208981], [2.132353, 0.615557, 9.6527], [7.996325, 0.307778, 7.0], [6.39706, 1.846672, 8.208981], [-1.066178, 11.695589, 9.6527], [4.797794, 11.38781, 7.0], [10.128679, 0.923336, 8.208981], [2.665441, 10.772253, 9.6527], [-5.330884, 10.464474, 7.0], [0.0, 0.0, 8.208981], [6.397059, 9.848917, 9.6527], [-1.423647, 5.172044, 16.831353], [-3.155075, 6.171684, 15.033027], [-1.423647, 5.172044, 13.2347], [2.043646, 5.172044, 16.831353], [0.31, 6.167358, 15.033027], [2.043646, 5.172044, 13.2347], [10.705222, 2.170561, 16.828368], [2.03879, 3.173004, 15.033027], [10.705222, 2.170561, 13.237685], [0.309999, 2.16928, 16.831353], [-1.418791, 3.173004, 15.033027], [0.309999, 2.16928, 13.2347], [5.506501, 5.172044, 16.831353], [3.775074, 6.171684, 15.033027], [5.506501, 5.172044, 13.2347], [8.973794, 5.172044, 16.831353], [7.240148, 6.167358, 15.033027], [8.973794, 5.172044, 13.2347], [3.775074, 2.170561, 16.828368], [8.968939, 3.173004, 15.033027], [3.775074, 2.170561, 13.237685], [7.240148, 2.16928, 16.831353], [5.511357, 3.173004, 15.033027], [7.240148, 2.16928, 13.2347], [-4.888722, 11.173728, 16.831353], [0.31, 0.17, 15.033027], [-4.888722, 11.173728, 13.2347], [-1.421429, 11.173727, 16.831353], [-3.155075, 12.169042, 15.033027], [-1.421429, 11.173727, 13.2347], [7.240148, 8.172245, 16.828368], [-1.426284, 9.174688, 15.033027], [7.240148, 8.172245, 13.237685], [-3.155075, 8.170964, 16.831353], [-4.883866, 9.174688, 15.033027], [-3.155075, 8.170964, 13.2347], [2.041427, 11.173728, 16.831353], [7.240149, 0.17, 15.033027], [2.041427, 11.173728, 13.2347], [5.50872, 11.173727, 16.831353], [3.775074, 12.169042, 15.033027], [5.50872, 11.173727, 13.2347], [0.309999, 8.172245, 16.828368], [5.503864, 9.174688, 15.033027], [0.309999, 8.172245, 13.237685], [3.775073, 8.170964, 16.831353], [2.046283, 9.174688, 15.033027], [3.775073, 8.170964, 13.2347]]}, "relaxed": {"symbols": ["S", "Pt", "Te", "S", "Pt", "Te", "S", "Pt", "Te", "S", "Pt", "Te", "S", "Pt", "Te", "S", "Pt", "Te", "S", "Pt", "Te", "S", "Pt", "Te", "S", "Pt", "Te", "S", "Pt", "Te", "S", "Pt", "Te", "S", "Pt", "Te", "S", "Pt", "Te", "Te", "Mo", "Te", "Te", "W", "Te", "Te", "W", "Te", "Te", "W", "Te", "Te", "Mo", "Te", "Te", "W", "Te", "Te", "W", "Te", "Te", "W", "Te", "Te", "Mo", "Te", "Te", "W", "Te", "Te", "W", "Te", "Te", "W", "Te", "Te", "Mo", "Te", "Te", "W", "Te", "Te", "W", "Te", "Te", "W", "Te"], "cell": [[13.860297, 0.0, 0.0], [-6.930149, 12.003368, 0.0], [0.0, 0.0, 24.127258]], "positions": [[-1.599521, 9.541356, 7.000194], [-3.199671, 11.080659, 8.173249], [-3.736327, 8.929063, 9.559176], [2.132601, 8.616312, 7.000175], [0.534597, 10.156993, 8.170782], [-0.003587, 8.000653, 9.552854], [5.865044, 7.692716, 7.000507], [4.265312, 9.231639, 8.173073], [3.73236, 7.07228, 9.560642], [9.592978, 6.770514, 7.000679], [7.993922, 8.309105, 8.173756], [7.461778, 6.155013, 9.567065], [-0.534911, 5.847761, 7.000682], [-2.13533, 7.387444, 8.171832], [-2.672085, 5.234043, 9.561761], [3.199475, 4.924251, 7.001258], [1.599183, 6.460444, 8.172669], [1.063689, 4.306854, 9.562721], [6.929725, 4.002818, 7.0], [5.332854, 5.539532, 8.173273], [4.801387, 3.388005, 9.565201], [10.660089, 3.077739, 7.001591], [9.06109, 4.61678, 8.173657], [8.53166, 2.464938, 9.56359], [0.53234, 2.15389, 7.002252], [-1.066682, 3.693464, 8.176041], [12.261019, 1.538523, 9.564987], [4.265424, 1.233542, 7.001362], [2.666839, 2.769631, 8.175832], [2.133847, 0.618461, 9.563748], [7.997394, 0.309348, 7.001262], [6.397448, 1.849773, 8.172676], [-1.062168, 11.70077, 9.554731], [4.799872, 11.386808, 7.001558], [10.12961, 0.92506, 8.174531], [2.670062, 10.768829, 9.556509], [-5.331046, 10.464932, 7.001204], [-0.000405, -0.000296, 8.177411], [6.397115, 9.845206, 9.564597], [-1.425002, 5.171669, 17.124653], [-3.154109, 6.168155, 15.294228], [-1.420506, 5.173115, 13.463603], [2.047041, 5.172612, 17.124527], [0.312678, 6.166015, 15.296564], [2.049316, 5.17806, 13.462391], [10.704968, 2.171233, 17.119352], [2.038329, 3.174364, 15.291049], [10.701995, 2.170619, 13.463323], [0.31031, 2.16725, 17.122725], [-1.417874, 3.172367, 15.291514], [0.310849, 2.167605, 13.458467], [5.505682, 5.173548, 17.122495], [3.776832, 6.174115, 15.293108], [5.504412, 5.175414, 13.455431], [8.974908, 5.172164, 17.122801], [7.241311, 6.165982, 15.289433], [8.976705, 5.170567, 13.456031], [3.774729, 2.171255, 17.119579], [8.966403, 3.17278, 15.290892], [3.773262, 2.168831, 13.46365], [7.239086, 2.168991, 17.123957], [5.509731, 3.174658, 15.291054], [7.233892, 2.165298, 13.460957], [-4.891249, 11.17409, 17.124037], [0.310092, 0.169924, 15.291601], [-4.889866, 11.170062, 13.461511], [-1.420974, 11.175078, 17.127258], [3.772991, 0.164386, 15.294807], [-1.422278, 11.169774, 13.472195], [7.24064, 8.171351, 17.118813], [-1.426338, 9.173111, 15.300267], [7.242393, 8.171209, 13.460858], [-3.156126, 8.167204, 17.125728], [-4.882237, 9.173009, 15.292785], [-3.150153, 8.16313, 13.467186], [2.0401, 11.176536, 17.126999], [7.236982, 0.170927, 15.298503], [2.03338, 11.177543, 13.470987], [5.51109, 11.175174, 17.123823], [10.70511, 0.16618, 15.293757], [5.508635, 11.176766, 13.460119], [0.311031, 8.171548, 17.12424], [5.505751, 9.176847, 15.292225], [0.313416, 8.174586, 13.479222], [3.77728, 8.16934, 17.125069], [2.04851, 9.177799, 15.299718], [3.775332, 8.175453, 13.464671]]}}, "notes_on_the_results": {"warnings": ["One barrier is too near zero for this method to settle the type of alignment."]}, "run_times": ["r²SCAN+rVV10 relaxation of a free sheet in VASP, on 8×8 k-points (3 atoms): 341 s on 16 vCPUs (Intel Xeon).", "r²SCAN and HSE06 bands of a free sheet in VASP, on 12×12 k-points (3 atoms): 122 s on 16 vCPUs (AMD EPYC).", "r²SCAN bands of a free sheet with spin–orbit coupling in VASP, on 24×24 k-points (3 atoms): 206 s on 16 vCPUs (Intel Xeon).", "r²SCAN+rVV10 relaxation of a free sheet in VASP, on 5×5 k-points (12 atoms): 1,601 s on 16 vCPUs (AMD EPYC).", "r²SCAN and HSE06 bands of a free sheet in VASP, on 6×6 k-points (12 atoms): 385 s on 60 vCPUs (Intel Xeon).", "r²SCAN bands of a free sheet with spin–orbit coupling in VASP, on 6×6 k-points (12 atoms): 180 s on 60 vCPUs (Intel Xeon).", "r²SCAN+rVV10 search for the stack's spacing in VASP, on 2×2 k-points (87 atoms): 1,859 s on 60 vCPUs (Intel Xeon).", "r²SCAN+rVV10 relaxation of the stack in VASP, on 2×2 k-points (87 atoms): 1,370 s on 60 vCPUs (Intel Xeon).", "r²SCAN+rVV10 energy and dipole of the stack in VASP, on 2×2 k-points (87 atoms): 1,030 s on 60 vCPUs (AMD EPYC).", "r²SCAN+rVV10 energy and dipole of the stack's lower sheet in VASP, on 2×2 k-points (39 atoms): 371 s on 60 vCPUs (Intel Xeon).", "r²SCAN+rVV10 energy and dipole of the stack's upper sheet in VASP, on 2×2 k-points (48 atoms): 414 s on 60 vCPUs (Intel Xeon)."]}